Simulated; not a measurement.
{"formula": "YTi2Si4", "space_group": "Immm", "property": "Bader charges", "method": {"name": "r²SCAN, with Bader's analysis of the density", "program": "our DFT code", "known_error": "In our tests on over 100 crystals, our DFT code's and VASP's mean charges of an element differed by 0.01 e in the median, and by about 0.3 e at most, in perchlorates, where our DFT code's match a calculation with all the electrons."}, "notes": ["Sites are numbered by element in the order of the structure's list, and are given only where an element's atoms differ by 0.05 e or more.", "A Bader charge is not an oxidation state: in a salt it's usually smaller, and in an alloy it also counts how the atoms share the space.", "Our own script averages the atoms' charges, and gives any maximum of the density on a bond between two like atoms of a non-metal or metalloid to those atoms.", "Electrons between the atoms, as in an electride, count as an atom's unless the density has a maximum there."], "structure": {"cell": {"a": 3.77, "b": 3.775, "c": 16.272}, "sites": [["Y", "2a", 0, 0, 0], ["Ti", "4j", 0.5, 0, 0.1846], ["Si", "4i", 0, 0, 0.4275], ["Si", "4j", 0.5, 0, 0.3393]], "relaxed_in": "r²SCAN", "starting_structure": "a calculated one from the Alexandria database"}, "values": {"mean_charges_e": {"Y": 1.55, "Ti": 1.27, "Si": -1.02}, "charges_of_unlike_sites_e": {"Si1": -1.08, "Si2": -0.97}, "mean_basin_volumes_Å3": {"Y": 14.3, "Ti": 11.3, "Si": 19.7}}, "ground_state": {"method": "r²SCAN", "program": "our DFT code", "energy_above_hull_meV_per_atom": 102, "magnetic_order": "none"}, "run_times": {"this_property": ["Our DFT code, r²SCAN single point with Bader charges (7 atoms, 800 k-points): 16 s on 4 vCPUs (AMD EPYC)."]}}